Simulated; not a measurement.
{"formula": "Sr2CaP2", "space_group": "Ibam", "property": "relaxed structure and formation energy", "method": {"name": "r²SCAN+rVV10", "program": "dft"}, "notes": ["A learned potential took the relaxation's first steps, and DFT finished it. No distortion of lower symmetry was looked for, except any that an order of spins or orbitals brings, so the crystal may be unstable against one.", "The hull is built from a list of measured and predicted phases of these elements, in the same method. Most of those were relaxed by a learned potential and then loosely by DFT, which in a few left the potential's cell as it was.", "The formation energy is relative to fcc Sr (ferromagnetic in r²SCAN+rVV10, unlike the real metal; the moments lower that metal by about 8 meV per Sr atom), fcc Ca and black P (measured enthalpies usually start from red P or else from white P, which lies higher).", "Our list of phases has no other structure of this formula, so none was compared.", "The gap in r²SCAN+rVV10 is typically 20 to 30% too narrow, by our tests."], "structure": {"cell": {"a": 7.665, "b": 11.888, "c": 6.544}, "sites": [["Sr", "8j", 0.1401, 0.3535, 0], ["Ca", "4a", 0, 0, 0.25], ["P", "8j", 0.2471, 0.1105, 0]], "relaxed_in": "r²SCAN+rVV10", "before_relaxation": {"source": "a calculated one from the Alexandria database", "space_group": "Ibam", "cell": {"a": 7.733, "b": 11.879, "c": 6.614}, "sites": [["Sr", "8j", 0.1382, 0.3531, 0], ["Ca", "4a", 0, 0, 0.25], ["P", "8j", 0.2474, 0.1099, 0]]}}, "values": {"formation_energy_eV_per_atom": -1.263, "energy_above_hull_meV_per_atom": 49, "cohesive_energy_eV_per_atom": 3.9, "band_gap_eV": 1.55, "gap_is_direct": true, "least_direct_gap_eV": 1.55, "density_g_per_cm3": 3.09, "volume_Å3_per_atom": 29.81, "magnetic_order": "none", "dimensions_of_bonding": 3, "is_polar": false, "nearest_neighbours_Å": {"Ca–P": 2.83, "Sr–P": 3.0}, "neighbours": {"Sr": "5 P at 3.00 to 3.41 Å [SrP₅ square pyramid]", "Ca": "4 P at 2.83 Å [CaP₄ tetrahedron, angles 96 to 125°]", "P": "2 Ca at 2.83 Å and 5 Sr at 3.00 to 3.41 Å"}, "shortest_distances_of_other_pairs_Å": {"Ca–Ca": 3.27, "Sr–Ca": 3.65, "Sr–Sr": 3.91}, "lowest_mixture_of_other_formulas": [{"formula": "Sr3P2", "space_group": "I-42d", "share_of_atoms": 0.5, "formation_energy_eV_per_atom": -1.271, "structure_is_from": "the Materials Project"}, {"formula": "SrCa2P2", "space_group": "P-3m1", "share_of_atoms": 0.5, "formation_energy_eV_per_atom": -1.351, "structure_is_from": "Alexandria"}], "energy_above_that_mixture_meV_per_atom": 49}, "notes_on_the_results": {"notes": ["Through its 5 P, Sr shares edges with 7 Sr and 2 Ca, and corners with 6 Sr (Sr–P–Sr 98 to 180°) and 6 Ca. Through its 4 P, Ca shares edges with 4 Sr and 2 Ca, and corners with 12 Sr.", "The relaxed crystal is itself among the listed phases, one from Alexandria.", "No moments survive from a start with parallel spins.", "The band gap is direct, at the zone-boundary point k = (0, 1, 0). Here k is in the reciprocal axes of the conventional cell."], "on_the_method": {"known_error": "On compounds with a large volume per atom in our tests, it missed measured formation enthalpies by 0.06 eV per atom and volumes by 1.7% on average. Its competing phases and elements may have used any of our builds. Put on one zero, their energies agreed within 0.13 meV per atom in nine of ten, but about one magnetic run in fifty ended in another state."}}, "run_times": {"relaxation_and_ground_state": ["The learned potential PET-MAD, first guess at the structure, which DFT may not use (10 atoms): 10 s on 4 vCPUs (AMD EPYC).", "r²SCAN+rVV10 single point, 2 runs (10 atoms): 13 s (32 k-points, spin-polarised) and 13 s (144 k-points) on 4 vCPUs (AMD EPYC).", "r²SCAN+rVV10 relaxation (10 atoms, 32 k-points, 5 steps): 14 s on 4 vCPUs (AMD EPYC).", "r²SCAN+rVV10 single point with band energies (10 atoms, 32 k-points, bands at 63 k-points): 7 s on 16 vCPUs (AMD EPYC).", "r²SCAN+rVV10 single point with band energies (10 atoms, 32 k-points, bands at 4 k-points): 7 s on 4 vCPUs (AMD EPYC).", "Together these used 5.7 vCPU-minutes."]}}